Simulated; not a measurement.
{"step": "Al(C2H5)2F* → Al(C2H5)2* + F*", "face": "Ni₂Al₃(10-11)", "about": "Part of a network of reactions for the thermal atomic layer deposition of Ni2Al3 on itself. The slab was cut from the crystal at rev-vdW-DF2's lattice (a = 4.023, c = 4.895 Å), and is 8.5 Å thick, with its lowest 56% of atoms held and Al outermost. In rev-vdW-DF2 it had the lowest surface energy of 27 endings of 9 low-index faces that aren't polar, each in its smallest cell, at chemical potentials midway between those of the film's equilibria with its two neighbouring solids. In rev-vdW-DF2's tests of this slab with Cl, CO and an adatom, a finer k-mesh than the energies' moved an energy of adsorption by up to 0.01 eV (0.9%), a wider cell (where the site was the same) by 0.01 eV (0.9%), and more held layers by 0.04 eV (2.9%), where the percentages are of those energies' mean size.", "method": "Plane-wave PAW DFT in our DFT code. rev-vdW-DF2 made the structures and vibrations, from starts that learned potentials proposed, and r²SCAN+rVV10, optB88-vdW and RPBE are single points on those structures. optB88-vdW is close kin to rev-vdW-DF2, so their agreement shows little, and RPBE has no dispersion, so it binds large fragments too weakly. A star marks what is adsorbed. Each fragment is alone in its cell on a clean face, where a film that grows is crowded and rough. Energies are electronic, with no zero-point energy unless they say so. The slab is Al60Ni30, with its lowest 50 atoms held, in a cell of 1.21 nm² by 27.5 Å, with a dipole correction. Its k-mesh is 2×2 shifted for structures and 3×3 for energies, which are extrapolated from a Gaussian smearing of 0.2 eV. Each energy had a search for lower electronic states. rev-vdW-DF2's also tested for a magnet, and the other methods have spin only where it found one. Wavenumbers are with the slab held still, so by the reduced mass the stretch of a bond to one of its atoms is too low, by up to about half where that atom is much the lighter. Reactants and products are each at their lowest found, and apart, from runs that aren't among those timed here. Free molecules and solids were relaxed in rev-vdW-DF2 too, in cells and meshes of their own, and each method has one cutoff for them and the slab. Atoms count as bonded within 1.22 times the sum of their covalent radii plus 0.1 Å, and hollows of different stacking aren't told apart.", "search": "The learned potential PET-MAD began 18 scans and 40 guesses with the bonds half made, and refined the lowest, which it also tried at 24 other places. Another learned potential climbed from 32 copies of the lowest tops. DFT tried 3 of the lowest paths, and a lower one may exist. Moves between sites and conformers are taken to be faster than the step. One calculator jumped between all these structures, which is the likely cause of any warning on its trajectory's energy.", "known_errors": ["Against 15 barriers of small molecules on Ru, Rh, Ir and NiAl, derived from measurements (three are those of functionals that match molecular beams, one of them RPBE), the mean absolute error was 0.41 eV (46% of the mean size) in rev-vdW-DF2, 0.50 (55%) in r²SCAN+rVV10, 0.35 (39%) in optB88-vdW and 0.16 (18%) in RPBE. On average rev-vdW-DF2 put the 7 from the gas 0.56 eV (77%) too low, the 5 splittings on the surface 0.29 eV (31%) too low and the 3 recombinations 0.28 eV (22%) too high. In rev-vdW-DF2, 29 differences between them of over 0.2 eV (0.87 on average) were 58% off, and 86% had the right sign. So rev-vdW-DF2 missed our pass mark (0.2 eV and 25%, with differences under 50% off and 85% right in sign). RPBE met it. Trends between faces are barely tested. No measured case had a halogen, a precursor or a large ligand, or was on Mo or a silicide.", "In all 26 whole reactions that were checked against tabulated enthalpies (of metal halides, carbonyls and RuO₄), all four methods put the way from the gaseous precursor to the film too far uphill, by a mean 1.6 to 1.9 eV a molecule (47% to 57% of the mean size). Their spread doesn't show this error, and how it's shared among the steps is unknown.", "A random 162 steps were searched again on PET-MAD alone, about three times as hard and from another seed. In rev-vdW-DF2 its top was over 0.1 eV lower (about 14% of a typical barrier) in 24, and that much higher in 11. Only 10 of the lower ones were converged saddles that lead to the products, and those were at most 0.5 eV lower.", "As a test of the program alone, VASP made r²SCAN+rVV10 single points on the same structures for 1099 steps of smaller fragments without spin. Its barriers differed from our DFT code's by a mean 0.004 eV (0.6% of their mean size), and by at most 0.03."], "outcome": "The top is a saddle that was converged on DFT's forces, with a negative curvature along its mode. DFT relaxations from its two sides gave the structures before and after it. Those could stop at 0.05 eV/Å, so either may be a shelf and no true minimum.", "top_above_the_reactants_eV": {"rev-vdW-DF2": 0.55, "r²SCAN+rVV10": 0.55, "optB88-vdW": 0.62, "RPBE": 0.58, "range": "0.07 eV, 12% of their mean size (0.07 eV without RPBE)"}, "top_above_the_free_molecule_eV": {"rev-vdW-DF2": -1.34, "r²SCAN+rVV10": -1.5, "optB88-vdW": -1.4, "RPBE": -0.45, "range": "1.05 eV, 90% of their mean size (0.16 eV without RPBE)", "signs": "agree"}, "reaction_energy_eV": {"rev-vdW-DF2": 0.07, "r²SCAN+rVV10": -0.03, "optB88-vdW": 0.17, "RPBE": 0.11, "range": "0.20 eV, of values near zero (0.20 eV without RPBE)", "signs": "too near zero to tell"}, "rates": {"about": "By transition-state theory, at kT/h over the highest in free energy of the top and the two sides, with no tunnelling, diffusion or count of equivalent paths. Where two fragments meet, a constant is per site, and is to be multiplied by both coverages. The adsorbate's atoms vibrate harmonically on a rigid slab, with imaginary modes and those under 50 cm⁻¹ raised to that, which understates the entropy of what is loosely bound.", "°C": [200, 300, 400], "forward": {"rev-vdW-DF2_zero_point_change_to_the_top_eV": -0.01, "rev-vdW-DF2_prefactor_over_the_top_at_300_°C_per_s": "2.3e+12", "log10_rate_constant_per_s": {"rev-vdW-DF2": [6.6, 7.6, 8.4], "r²SCAN+rVV10": [6.6, 7.6, 8.3], "optB88-vdW": [5.9, 7.0, 7.8], "RPBE": [6.3, 7.4, 8.1], "range": [0.7, 0.6, 0.6], "range_without_RPBE": [0.7, 0.6, 0.6]}}, "backward": {"rev-vdW-DF2_zero_point_change_to_the_top_eV": 0.0, "rev-vdW-DF2_prefactor_over_the_top_at_300_°C_per_s": "5.6e+12", "log10_rate_constant_per_s": {"rev-vdW-DF2": [7.6, 8.5, 9.2], "r²SCAN+rVV10": [6.6, 7.7, 8.4], "optB88-vdW": [8.0, 8.9, 9.4], "RPBE": [7.7, 8.6, 9.2], "range": [1.4, 1.2, 1.0], "range_without_RPBE": [1.4, 1.2, 1.0]}}, "from_the_gas": {"about": "Of an ideal gas that is trapped at every collision, and then either leaves or takes this step, on 15 sites a nm².", "collisions_per_site_and_s_at_10_Pa": [7900.0, 7200.0, 6600.0], "log10_chance_per_collision": {"rev-vdW-DF2": [0.0, 0.0, 0.0], "r²SCAN+rVV10": [0.0, 0.0, 0.0], "optB88-vdW": [0.0, 0.0, 0.0], "RPBE": [-1.1, -1.8, -2.2], "range": [1.1, 1.8, 2.2], "range_without_RPBE": [0.0, 0.0, 0.0]}}}, "in_rev-vdW-DF2": {"apart": {"Al(C2H5)2F*": "Al to 1 Al; F to 1 Al", "Al(C2H5)2*": "Al to 4 Al; C to 1 Al", "F*": "F to 2 Al"}, "along_the_path": {"before": {"eV_against_the_top_on_the_structures_mesh": -0.31, "parting_Al1–F16_Å": 1.89, "bonded": "Al to 3 Al; C to 1 Al; F to 1 Al"}, "top": {"eV_against_the_top_on_the_structures_mesh": 0.0, "parting_Al1–F16_Å": 2.73, "bonded": "Al to 2 Al; C to 1 Al; F to 1 Al"}, "after": {"eV_against_the_top_on_the_structures_mesh": -0.47, "parting_Al1–F16_Å": 4.62, "bonded": "Al to 4 Al; C to 1 Al; F to 1 Al"}}, "at_the_top": {"bonds_to_the_slab_Å": {"Al1–Al(s)": [2.52, 2.78], "C2–Al(s)": [2.37], "F16–Al(s)": [1.74]}, "own_bonds_Å": {"Al1–C2": 2.1, "C2–C5": 1.54, "Al1–C9": 1.98, "C9–C12": 1.53}, "bader_charge_e": -1.36, "bader_charges_e": {"Al1": 1.13, "C2": -0.83, "C5": 0.03, "C9": -0.65, "C12": 0.03, "F16": -0.92}, "work_function_eV": {"clean": 3.87, "with_it": 3.81}, "largest_move_of_a_slab_atom_Å": 0.43, "wavenumbers_cm-1": "103i 43 65 67 76 97 113 123 135 138 168 211 243 264 290 446 486 509 572 598 877 897 929 946 958 988 1156 1170 1202 1214 1359 1363 1365 1389 1415 1437 1440 1449 2788 2895 2908 2909 2913 2949 2965 2968 2974 3002", "structure_Å": "Al1 0.00 0.00 2.19; C2 1.93 0.78 2.46; H3 2.88 0.88 1.89; H4 2.20 -0.06 3.14; C5 1.74 2.09 3.25; H6 1.55 2.94 2.57; H7 0.89 2.05 3.94; H8 2.65 2.34 3.83; C9 -0.70 -0.55 3.96; H10 0.05 -1.21 4.43; H11 -0.77 0.34 4.60; C12 -2.06 -1.25 3.88; H13 -2.01 -2.16 3.25; H14 -2.83 -0.60 3.43; H15 -2.44 -1.56 4.87; F16 -1.14 2.48 1.96; Al(s) -1.00 -0.09 -0.12; Al(s) 1.78 0.50 0.12; Al(s) -1.48 2.61 0.26"}}, "notes": ["No barrier was sought between the gas and its adsorbed state."], "run_times": ["a search for a fragment's poses with the learned potential PET-MAD (106 atoms): 1,052 s on 16 vCPUs (Intel Xeon).", "a search for a step's saddles with the learned potential PET-MAD (106 atoms): 1,655 s on 16 vCPUs (AMD EPYC).", "rev-vdW-DF2 search for a saddle and its ends in our DFT code, with the learned potential PET-MAD choosing the steps (106 atoms): 2,362 s on 16 vCPUs (Intel Xeon).", "rev-vdW-DF2 relaxation of a slab in our DFT code (90 atoms): 31 s on 16 vCPUs (AMD EPYC).", "rev-vdW-DF2 single point on a slab in our DFT code, with a search for lower electronic states, 3 runs (90 to 106 atoms): 22 to 587 s each on 16 vCPUs (AMD EPYC, Intel Xeon).", "r²SCAN+rVV10 single point on a slab in our DFT code, with a search for lower electronic states, 2 runs (90 to 106 atoms): 151 to 209 s each on 16 vCPUs (AMD EPYC, Intel Xeon).", "optB88-vdW single point on a slab in our DFT code, with a search for lower electronic states, 2 runs (90 to 106 atoms): 123 to 130 s each on 16 vCPUs (Intel Xeon).", "RPBE single point on a slab in our DFT code, with a search for lower electronic states, 2 runs (90 to 106 atoms): 33 to 205 s each on 16 vCPUs (AMD EPYC, Intel Xeon).", "searches for saddles and their ends with a learned potential, and not DFT (106 atoms): 16 s on one shared H100.", "rev-vdW-DF2 force constants of an adsorbate by finite differences in our DFT code, 3 runs (106 atoms): 483 to 871 s each on 16 vCPUs (AMD EPYC, Intel Xeon)."]}